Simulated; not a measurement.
{"formula": "C10H13NO5Rh", "space_group": "P-1", "property": "band gap", "method": {"name": "HSE06, without phonons or spin–orbit coupling, but for the values that name the coupling", "program": "dft", "known_error": ""}, "notes": ["If this gap lies between the filled and the empty d levels of Rh, excitations within that shell can absorb light far below it.", "Coordinates of k are in the reciprocal axes of the conventional cell."], "values": {"band_gap_eV": 3.75, "gap_type": "indirect, but nearly direct", "valence_top_at": "Γ", "conduction_bottom_at": "zone-boundary point k = (0.5, 0, 0)", "least_direct_gap_eV": 3.77, "least_direct_gap_at": "zone-boundary point k = (0.5, 0, 0)", "band_gap_with_spin_orbit_eV": 3.68}, "structure": {"cell": {"a": 6.991, "b": 8.041, "c": 10.454, "alpha": 91.21, "beta": 96.49, "gamma": 115.01}, "sites": [["N", "2i", 0.1316, 0.3906, 0.23], ["H", "2i", 0.0413, 1.0118, 0.3741], ["H", "2i", 0.018, 0.8706, 0.0493], ["H", "2i", 0.0322, 0.4844, 0.6882], ["H", "2i", 0.0916, 0.8359, 0.3043], ["H", "2i", 0.0977, 0.0957, 0.7796], ["H", "2i", 0.2459, 0.9405, 0.54], ["H", "2i", 0.2722, 0.2535, 0.1344], ["H", "2i", 0.3307, 0.5864, 0.8716], ["H", "2i", 0.3043, 0.7537, 0.1763], ["H", "2i", 0.2793, 0.8903, 0.7031], ["H", "2i", 0.427, 0.9605, 0.102], ["H", "2i", 0.4258, 0.2849, 0.8485], ["H", "2i", 0.5016, 0.0445, 0.6363], ["Rh", "2i", 0.3736, 0.4648, 0.4039], ["C", "2i", 0.0266, 0.7828, 0.9723], ["C", "2i", 0.0342, 0.5665, 0.7726], ["C", "2i", 0.0327, 0.1181, 0.6855], ["C", "2i", 0.1355, 0.2851, 0.1301], ["C", "2i", 0.2004, 0.625, 0.8737], ["C", "2i", 0.1988, 0.7376, 0.9761], ["C", "2i", 0.2033, 0.2597, 0.6206], ["C", "2i", 0.3533, 0.9201, 0.6148], ["C", "2i", 0.3726, 0.8104, 0.0888], ["C", "2i", 0.4008, 0.7635, 0.5738], ["O", "2i", 0.1538, 0.2823, 0.5045], ["O", "2i", 0.3021, 0.6709, 0.468], ["O", "2i", 0.3868, 0.3487, 0.6861], ["O", "2i", 0.4602, 0.2634, 0.3517], ["O", "2i", 0.4558, 0.233, 0.9276]], "relaxed_in": "r²SCAN+rVV10", "starting_structure": "a measured one from the Crystallography Open Database"}, "ground_state": {"method": "r²SCAN+rVV10", "program": "dft", "energy_above_hull_meV_per_atom": 171, "band_gap_eV": 2.36, "magnetic_order": "none"}, "notes_on_the_results": {"notes": ["The gap with spin–orbit coupling is HSE06's, less the 0.07 eV that the coupling takes from the gap in r²SCAN on this structure.", "The remaining notes are on the crystal's structure and ground state.", "Its volume ends 8% smaller than in the measured structure from which it began. The calculation leaves out thermal and zero-point expansion."]}, "run_times": {"this_property": ["HSE06 single point with band energies (60 atoms, 18 k-points, bands at 6 k-points): 43 s on 32 vCPUs (Intel Xeon).", "r²SCAN single point, 2 runs (60 atoms): 13 s (18 k-points) and 26 s (80 k-points) on 16 vCPUs (Intel Xeon).", "r²SCAN single point with band energies, 2 runs (60 atoms, 18 k-points): 34 s (bands at 40 k-points) and 57 s (bands at 93 k-points) on 16 vCPUs (Intel Xeon).", "r²SCAN+SOC single point with band energies (60 atoms, 18 k-points, with a search for the band edges over many further k-points): 56 s on 16 vCPUs (Intel Xeon).", "Together these used 73 vCPU-minutes.", "Of these, the runs added for a study of the band edges with spin–orbit coupling (methods run: r²SCAN, r²SCAN+SOC) used 50 vCPU-minutes.", "A calculation may also rest on runs that weren't added for it."]}}